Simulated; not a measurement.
{"formula": "CaMnTi(PO4)3", "space_group": "Cc", "property": "orbital make-up of the electronic states", "method": {"name": "r²SCAN+U (U = 1.7 eV on Mn and 1.4 eV on Ti), with Löwdin's projections of the states", "program": "our DFT code", "known_error": "In our tests on eleven compounds of Cr to Ni, VASP's U, which acts on other orbitals than our DFT code's, gave the d states 1 to 9 points more of the valence edge, in one made the lowest empty state another band's, and moved the d states' centre up by up to 0.4 eV and the anion's p down by up to 0.6 in the five where those were compared, while another choice of orbitals often changes a share by 10 to 60% of itself."}, "notes": ["Our DFT code projects the states on free atoms' orbitals, made orthogonal by Löwdin's method, and our own script averages over energy, so counts and shares are approximate.", "A shell's centre is the mean energy of the middle 80% of its filled states, over all its element's atoms, and its marks are the means around their 10% and 90% points. Its count includes its share of the bonds, so a formally empty shell has one too.", "What a shell has below the lowest energy that is counted, as in the 2s bands of N, O and F, is left out, so its count can be short.", "Energies are from the valence-band top, and states are counted down to −12 eV. A shell may have gaps between its marks, so its centre is a mean and needn't be a level. Weight in a distant band can pull a mark far out, and the centre too.", "The U lowers the filled states of the shell that it acts on and raises the empty ones, so these figures depend on its size.", "The shares of the highest filled and the lowest empty state are means over any states that are degenerate with them. Those within 0.3 eV can differ, since a flatter band nearby can outweigh that state.", "The rest of the states lies in shells that aren't named, such as most elements' outer s, or in no orbital, as between the atoms. Most metals' empty p shells aren't projected on, so their neighbours' counts and shares take in part of that weight.", "The empty d shell of Ca is projected on for the shares, and not for the counts.", "The d shell of Ca is wide enough to take in part of the neighbours' states, so its weight in the filled states can be too high.", "The remaining notes are on the crystal's structure and ground state.", "In our tests on oxides, the gap in r²SCAN with a U missed measured ones by 0.5 eV on average, and was about as often too wide as too narrow.", "r²SCAN+U can choose the wrong magnetic order, or give one to a crystal that really has none.", "With a U, an order of the d orbitals can distort a crystal far more than it really does."], "caution": "The crystal's structure or ground state is in some doubt; see the notes after the results.", "values": {"filled_shells": {"Mn 3d": {"electrons_per_atom": 4.8, "centre_eV": -3.89, "lower_mark_eV": -6.9, "upper_mark_eV": -1.0}, "Ti 3d": {"electrons_per_atom": 1.9, "centre_eV": -5.1, "lower_mark_eV": -8.4, "upper_mark_eV": -2.3}, "P 3p": {"electrons_per_atom": 1.0, "centre_eV": -6.2, "lower_mark_eV": -7.5, "upper_mark_eV": -3.4}, "O 2p": {"electrons_per_atom": 5.1, "centre_eV": -3.98, "lower_mark_eV": -7.6, "upper_mark_eV": -1.6}}, "shares_within_0.3_eV_of_the_valence_band_top_percent": {"O 2p": 50, "Mn 3d": 42, "P 3p": 1, "the rest": 6}, "shares_within_0.3_eV_of_the_conduction_band_bottom_percent": {"Mn 3d": 61, "O 2p": 25, "P 3p": 2, "Ti 3d": 1, "the rest": 11}, "shares_of_the_highest_filled_state_percent": {"O 2p": 52, "Mn 3d": 41, "P 3p": 1, "the rest": 6}, "shares_of_the_lowest_empty_state_percent": {"Mn 3d": 63, "O 2p": 19, "Ti 3d": 3, "P 3p": 2, "the rest": 13}, "other_spins_edge_below_the_valence_band_top_eV": 0.92, "other_spins_edge_above_the_conduction_band_bottom_eV": 1.09, "top_and_bottom_have_opposite_spins": false}, "structure": {"cell": {"a": 14.721, "b": 8.629, "c": 8.736, "beta": 123.98}, "sites": [["Ca", "4a", 0, 0.2443, 0], ["Mn", "4a", 0.1394, 0.2443, 0.4341], ["Ti", "4a", 0.3457, 0.2515, 0.0526], ["P", "4a", 0.0957, 0.3924, 0.7338], ["P", "4a", 0.2445, 0.0448, 0.2479], ["P", "4a", 0.3866, 0.3956, 0.7403], ["O", "4a", 0.0032, 0.3118, 0.7381], ["O", "4a", 0.083, 0.4335, 0.2304], ["O", "4a", 0.0902, 0.3471, 0.5607], ["O", "4a", 0.1673, 0.1537, 0.2646], ["O", "4a", 0.1719, 0.0385, 0.5678], ["O", "4a", 0.2027, 0.3343, 0.9118], ["O", "4a", 0.2834, 0.3355, 0.5692], ["O", "4a", 0.3079, 0.064, 0.917], ["O", "4a", 0.3319, 0.145, 0.2486], ["O", "4a", 0.3928, 0.3554, 0.9187], ["O", "4a", 0.393, 0.4255, 0.2392], ["O", "4a", 0.4836, 0.3268, 0.7438]], "relaxed_in": "r²SCAN+U (U = 1.7 eV on Mn and 1.4 eV on Ti)", "starting_structure": "a calculated one from the Materials Project"}, "ground_state": {"method": "r²SCAN+U", "program": "our DFT code", "energy_above_hull_meV_per_atom": 15, "magnetic_order": "ferromagnetic"}, "notes_on_the_results": {"notes": ["The remaining notes are on the crystal's structure and ground state.", "The crystal's relaxation began in space group R3c with 36 atoms in the primitive cell, and didn't keep that symmetry.", "The gap depends on the magnetic order: on the k-points of the final runs in r²SCAN+U, an order with opposed spins at +3.6 meV per Mn has a gap about 0.4 eV wider than the given order's.", "The electrons with a U may settle in several states, and this is the lowest that a search found in this cell."]}, "run_times": {"this_property": ["Our DFT code, r²SCAN+U single point with density of states, 2 runs (36 atoms, 4×4×4 k-mesh, 8×8×8 k-mesh for the density of states, spin-polarised): 11 to 14 min each on 16 vCPUs (AMD EPYC).", "Of these, the runs added for the analysis of the shells (methods run: r²SCAN+U) used 3.0 vCPU-hours.", "Of these, the runs added for the analysis of the band edges (methods run: r²SCAN+U) used 3.7 vCPU-hours.", "A calculation may also rest on runs that weren't added for it."]}}